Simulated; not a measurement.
{"formula": "TmNiGa", "space_group": "Pnma", "property": "plasma frequency and Fermi velocity", "method": {"name": "r²SCAN", "program": "Our DFT code and BoltzTraP2 26.3.1", "known_error": "In our tests on 28 metals, its plasma frequencies missed the measured ones by 13% in the median and were mostly too high, most of all in the magnets Fe and FeSn, at 1.7 and 2.6 times the measured."}, "notes": ["BoltzTraP2 interpolated the bands from 184 irreducible k-points. The sums over the Fermi surface are at 300 K, without spin–orbit coupling. The plasma frequency is Drude's, unscreened. All electrons are taken to have one mean free path λ, which isn't calculated. Correlations that make electrons heavier are left out.", "The remaining notes are on the crystal's structure and ground state.", "Tm is calculated as trivalent, with its 4f electrons held in the core, so their moment and levels are left out. Its PAW file is pslibrary's, regenerated with an added f projector that was set by agreement with VASP."], "caution": "The crystal's structure or ground state is in some doubt; see the notes after the results.", "structure": {"cell": {"a": 6.721, "b": 4.226, "c": 7.197}, "sites": [["Tm", "4c", 0.0169, 0.25, 0.1968], ["Ni", "4c", 0.2901, 0.25, 0.9059], ["Ga", "4c", 0.178, 0.25, 0.5783]], "relaxed_in": "r²SCAN", "starting_structure": "a calculated one from the Materials Project"}, "values": {"plasma_frequency_eV": 3.56, "rms_fermi_velocity_1e5_m_per_s": 3.94, "resistivity_times_mean_free_path_1e-16_ohm_m2": 16.2, "lowest_plasma_frequency_eV": 2.69, "highest_plasma_frequency_eV": 4.14, "resistivity_times_mean_free_path_along_best_axis_1e-16_ohm_m2": 12.3, "resistivity_times_mean_free_path_along_worst_axis_1e-16_ohm_m2": 27.0}, "ground_state": {"method": "r²SCAN", "program": "our DFT code", "energy_above_hull_meV_per_atom": 0, "magnetic_order_without_4f_moments": "none"}, "notes_on_the_results": {"notes": ["The plasma frequency is 4.14 eV along b, 3.70 along a and 2.69 along c, with a root mean square of 3.56. On their own k-mesh, these sums have 0.53 states per eV and atom at the Fermi level.", "The resistivity times λ is 12.3 × 10⁻¹⁶ Ω m² along b, 14.8 along a and 27.0 along c, with a harmonic mean of 16.2.", "The remaining notes are on the crystal's structure and ground state.", "Learned potentials relaxed some other structures of this formula and put them higher, and DFT didn't calculate them, so one may still be lower."]}, "run_times": {"this_property": ["Our DFT code, r²SCAN single point with band energies, 3 runs (12 atoms, 224 k-points): from 10 s (bands at 81 k-points) to 21 s (bands at 320 k-points) on 16 vCPUs (AMD EPYC), summing to 48 s.", "BoltzTraP2, band interpolation and Boltzmann transport, 2 runs (12 atoms): 3 s (9 bands, 81 irreducible k-points) and 4 s (10 bands, 184 irreducible k-points) on 4 vCPUs (AMD EPYC).", "Together these used 13 vCPU-minutes."]}}